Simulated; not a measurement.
{"title": "SiH₂ leaving (*Ge)SiH₂F, on Ge(111), with one H on each top Ge atom", "sort": "elimination of a divalent product", "process": "chemical etching, by neutral molecules or atoms in a vacuum, with no ions, light or solvent", "equation": "(*Ge)SiH₂F → *GeF + SiH₂(g)", "notation": "A star marks an atom that is bound to the rest of the solid, a dot a dangling bond, and (g) one molecule or atom in the gas.", "surface": "Ge(111), with one H on each top Ge atom. In place of one H, a further Si atom with H, H and F was bound to the surface.", "series": [{"series": "A surface atom hands back one end group and leaves with two (the surface: Ge(111), with one H on each top Ge atom; the site: 1; the atom's end groups: H₂F; the atom's bonds to the solid: 1; the added atom: Si)", "what_changes": "the group that moves", "here": "F"}, {"series": "A surface atom hands back one end group and leaves with two (the surface: Ge(111), with one H on each top Ge atom; the site: 1; the atom's bonds to the solid: 1; the added atom: Si; the group that moves: F)", "what_changes": "the atom's end groups", "here": "H₂F"}, {"series": "A surface atom hands back one end group and leaves with two (the surface: Ge(111), with one H on each top Ge atom; the site: 1; the atom's end groups: H₂X; the atom's bonds to the solid: 1; the added atom: Si; the group that moves: X)", "what_changes": "the halogen X", "here": "F"}], "method": {"slab": "The slab was cut from the bulk crystal, with 3 bilayers and an H-capped back. The lowest bilayer and its H are held. For this record DFT relaxed all but the 27 held atoms of the slab's 75 (Ge₅₄SiH₁₉F), in a periodic cell of 12.00 by 12.00 Å at 120° (1.25 nm²) that is 25 Å high. The cell's sides and the held atoms' places were set beforehand, with our DFT code, another plane-wave PAW code.", "dft": "Plane-wave PAW DFT in VASP 6.6.1, with a cutoff of 500 eV, a 2×2 mesh of k-points shifted from Γ by 0.5 and 0.5 of a step, Gaussian smearing of 0.01 eV and a dipole correction. Each gas is one molecule in a box, at the same cutoff. The PAW datasets are VASP's F_GW_new, Ge_GW, Ge_d, H_GW and Si, whose projectors are applied in real space on slabs. Of an element's two, the one with the d shell as valence is for its atoms in the bonds that the search named, those that leave, those bound to N, O or F before the step, and a gas's. Structures were converged on r²SCAN+rVV10's own forces, to 0.045 eV/Å unless a doubt says otherwise, by our optimiser, in which a learned potential only chooses the next point. Each energy is then a single point from a fresh start, with its total moment held at a whole number. Where a closed shell on a slab had orbitals that polarise easily, or a narrow gap, a start with opposed moments was tried too, and a triplet if that won, if the gap was narrow or, in r²SCAN+rVV10, if one atom had filled and empty levels close together. A molecule with a small gap was tried at other total moments. Other methods began from r²SCAN+rVV10's moments, and on a slab kept an open shell's total. The lowest state is given, and that search can miss a lower one. The values in HSE06-D3(BJ), rev-vdW-DF2 and RPBE are such single points on r²SCAN+rVV10's structures, and not those methods' own minima or saddles. RPBE has no dispersion term, so can put a state that dispersion binds, as it does a large adsorbed molecule, far too high. Short launches in RPBE start each run, seed its spins, and print the charges of r²SCAN+rVV10's orbitals, which they then hold still. Their energies and forces, of which VASP can warn, aren't used. HSE06's exact exchange is on VASP's coarser grid (PRECFOCK = Fast), which by an estimate puts about 1% of such cases off by 0.02 to 0.05 eV, or over 10% of a small value.", "search": "Paths were searched with the potential PET-MAD (PET-MAD-S 1.6, learned from r²SCAN without spin), with D3(BJ) added. From 1 choice of reacting atoms it relaxed 103 poses with the bonds half made, tried to climb from 15 of them to saddles, and drove the bonds from 10 other starts, and found 15 paths, repeats included. 3 of the lowest paths were then tried in DFT. The record gives the lowest, preferring those without side reactions. Each saddle has a negative curvature in DFT, and was followed down on both sides. A lower path, or another reaction altogether, may exist. Beside those counts, a second search from 28 new starts, with another learned potential, offered DFT two further paths. The path that is given came from it. The lowest product was also sought by a second search, from new starts.", "clusters": "A value “on a cluster” is the slab's in HSE06-D3(BJ), plus the named method's less HSE06-D3(BJ)'s on H11FGe4Si, which is cut from each structure around the reacting atoms, with H on its 9 cut bonds. A gas is its own cluster. Those runs are PySCF's, all-electron and scalar-relativistic (X2C), with density fitting and no counterpoise correction. The functionals are in x2c-TZVPPall with added diffuse functions, and the VV10 and rVV10 terms are evaluated on densities that were converged without them. CCSD(T) is on restricted Hartree–Fock orbitals in x2c-TZVPPall, with a frozen core, and without the empty natural orbitals that MP2 and HSE06 hardly fill. MP2 adds those orbitals and the step to x2c-QZVPPall with diffuse functions, without extrapolating. Whatever the cluster leaves out, such as most of a molecule's binding by dispersion, stays the hybrid's. As a test of the cut, the change from r²SCAN+rVV10 to HSE06-D3(BJ) in the reaction energy differs by 0.08 eV between cluster and slab, or 2% of that value. In six steps of deposition, ωB97M-V's values on a cluster lay a mean 0.07 eV (6%) from its values on the whole slab in our DFT code, mostly binding more, and 0.19 eV (25%) for one adsorption.", "zero_point_terms": "They are harmonic, from the vibrations of 8 atoms at and around the reacting bonds, with all the others held. DFT's are from central differences of 0.03 Å, which soften the turning of an X–H, so that a free H₂'s or HF's reads up to about 200i cm⁻¹. "}, "known_errors": ["Against seven measured activation energies of eliminations from silanes, halodisilanes and germanes in the gas, r²SCAN+rVV10 with zero-point terms was off by 0.18 eV on average (8%), and missed our mark on the changes between like reactions (0.28 eV off, or about 100% of their mean size). On those molecules ωB97M-V (7%) and CCSD(T) (5%) met our marks. Taking SiF₂, SiCl₂, GeCl₂ or GeBr₂ out of a whole dimer on a perfect (100) terrace needed about twice the energy that their measured desorption temperatures imply (2.1 eV or 93% more, for an assumed prefactor of 10¹⁴ per second), which missed our mark, so a real face probably loses them by another route. These checks, and any counts of repeated searches, are from calculations in our DFT code, another code. The quickest 26 of 28 steps that were searched afresh in both codes had the same sort of outcome, though in one a search found only a part of the path. Their r²SCAN+rVV10 barriers and other energies differed by a mean 0.018 eV (under 2%), and by at most 0.05 eV but for two reaction energies (0.13 and 0.28 eV), whose searches probably found different products. The other 2 weren't compared.", "In a random 44 steps with a whole barrier, a harder search from another seed moved that by a mean 0.04 eV (3%), and lowered no highest saddle by over 0.05 eV, but in two it found only a barrier 0.3 or 0.5 eV (5 or 48%) higher. Of eight with a partial or stray path, it lowered one by 1.05 eV (75% of those barriers' mean). Of 11 with no barrier, it gave a saddle in one. ", "Energies are electronic ones, extrapolated to no smearing, with no zero-point, thermal or entropy terms and no spin–orbit coupling. They hold for this slab and coverage, and the slab's size wasn't varied for this case."], "doubts": ["Some of these results are doubtful; see the notes after them."], "reacting_bonds": {"mechanism_searched": "The reacting Si atom hands F to the Ge atom below it, and leaves.", "site_and_mechanism": "directly", "bonds_to_form": ["Ge46–F75"], "bonds_to_break": ["Si72–F75", "Si72–Ge46"]}, "outcome": "One saddle was found on the path. After that the atoms had to be dragged into the product's bonding, and fell out of it when they were let go, so the path's end is no minimum. The path's end lies 0.84 eV above the saddle, so the whole step needs more than its barrier. The step's largest rise is from the surface before the step to the products apart.", "values": [{"quantity": "barrier, for a part of the step", "definition": "The energy of the saddle less that of the surface before the step.", "eV": {"r²SCAN+rVV10": 2.8, "CCSD(T) on a cluster": 3.0, "HSE06-D3(BJ)": 2.85, "rev-vdW-DF2": 2.5, "RPBE": 2.61, "ωB97M-V on a cluster": 2.79}, "agreement": "The slab's 3 methods with dispersion span 0.35 eV, or 13% of r²SCAN+rVV10's value.", "zero_point_term_to_add_eV": {"r²SCAN+rVV10": -0.08}}, {"quantity": "largest rise", "definition": "Each method's own largest rise from one state to a later one, between the reactants and the products, among the states that it calculated. In r²SCAN+rVV10 it's from the surface before the step to the products apart.", "eV": {"r²SCAN+rVV10": 3.84, "CCSD(T) on a cluster": 3.76, "HSE06-D3(BJ)": 3.88, "rev-vdW-DF2": 3.54, "RPBE": 3.17, "ωB97M-V on a cluster": 3.63}, "agreement": "The slab's 3 methods with dispersion span 0.34 eV, or 9% of r²SCAN+rVV10's value.", "zero_point_term_to_add_eV": {"r²SCAN+rVV10": -0.18}}, {"quantity": "reaction energy", "definition": "The energy of the products apart less that of the surface before the step. It's negative where the step releases energy. The surface after is the lowest of 2 relaxed forms.", "eV": {"r²SCAN+rVV10": 3.84, "CCSD(T) on a cluster": 3.76, "HSE06-D3(BJ)": 3.88, "rev-vdW-DF2": 3.54, "RPBE": 3.17, "ωB97M-V on a cluster": 3.63}, "agreement": "The slab's 3 methods with dispersion agree on the sign, and span 0.34 eV, or 9% of r²SCAN+rVV10's value. RPBE, without dispersion, has the same sign as r²SCAN+rVV10.", "zero_point_term_to_add_eV": {"r²SCAN+rVV10": -0.18}}], "notes": ["Where two minima follow each other on the path, the saddle between them wasn't located. They can differ in conformation or in bonding.", "A separate search over sites and conformers found no product of this equation alone that lies more than 0.05 eV below this path's.", "No rate is given, since the barrier or the vibrations that were calculated don't support one."], "states": {"about": "All of these are r²SCAN+rVV10's, unless a key names another method. An atom's number is its place in the cell, and a bonded neighbour is any atom within about 1.3 times the sum of the covalent radii, which at a saddle can be a mere contact. Energies count from the surface before the step, with any arriving gas far away. An imaginary wavenumber is from DFT's curvature along a direction that the optimiser's model gave, so its size is roughly a lower limit. Stiff vibrations are the harmonic ones above 1300 cm⁻¹, of the atoms around the reacting bonds alone. A slab's gap and edges are those of the whole thin slab at its k-points, surface states and underside included, so they aren't the material's own. Those points omit Γ, so they can overstate even the slab's gap, and serve only to compare states. Where a molecule has no bound empty level, its LUMO is a state of its box. The dipole is the whole cell's, and is positive where its positive end is on top. Bader's charges are left out where their basins were doubtful, and on a slab with covalent bonds between like atoms, where their signs can mislead. Hirshfeld's are on another scale, and are usually several times smaller. ", "in_order": [{"state": "the surface before the step", "is": "a minimum", "energy_eV": 0.0, "lengths_Å": {"Ge46–F75": 3.27, "Si72–F75": 1.61, "Si72–Ge46": 2.37}, "stiff_vibrations_per_cm": [2204, 2217], "bonded_neighbours_Å": {"Ge46": "Si72 2.37, Ge39 2.44, Ge40 2.44, Ge37 2.44", "Si72": "H73 1.48, H74 1.48, F75 1.61, Ge46 2.37", "F75": "Si72 1.61"}, "hirshfeld_charges_e": {"Ge46": -0.01, "Si72": 0.33, "F75": -0.19}, "gap_eV": {"r²SCAN+rVV10": 1.48, "HSE06-D3(BJ)": 1.82}, "band_edges_from_the_vacuum_eV": {"r²SCAN+rVV10": {"highest_filled": -4.79, "lowest_empty": -3.3}, "HSE06-D3(BJ)": {"highest_filled": -4.97, "lowest_empty": -3.15}}, "dipole_e_Å": -0.07}, {"state": "the path's start", "is": "a minimum", "energy_eV": 0.0, "lengths_Å": {"Ge46–F75": 3.24, "Si72–F75": 1.61, "Si72–Ge46": 2.37}}, {"state": "the saddle", "is": "a saddle", "energy_eV": 2.8, "lengths_Å": {"Ge46–F75": 2.06, "Si72–F75": 1.79, "Si72–Ge46": 2.96}, "angles_deg": {"Si72–F75–Ge46": 100, "Si72–Ge46–F75": 37}, "stiff_vibrations_per_cm": [2077, 2098], "bonded_neighbours_Å": {"Ge46": "F75 2.06, Ge39 2.40, Ge40 2.42, Ge37 2.43", "Si72": "H73 1.51, H74 1.51, F75 1.79", "F75": "Si72 1.79, Ge46 2.06"}, "hirshfeld_charges_e": {"Ge46": 0.15, "Si72": 0.16, "F75": -0.14}, "gap_eV": {"r²SCAN+rVV10": 1.25, "HSE06-D3(BJ)": 1.64}, "dipole_e_Å": -0.21}, {"state": "intermediate 1", "is": "a minimum", "energy_eV": 1.21, "lengths_Å": {"Ge46–F75": 3.49, "Si72–F75": 1.61, "Si72–Ge46": 3.78}, "other_bonds_since_the_reactants": "Ge30–Ge46 and Ge39–Si72 formed, and Ge30–Ge39 parted"}, {"state": "the path's end", "is": "no minimum, but the point to which the atoms were dragged", "energy_eV": 3.64, "lengths_Å": {"Ge46–F75": 1.79, "Si72–F75": 3.32, "Si72–Ge46": 4.91}}, {"state": "the surface after the step", "is": "a minimum", "lengths_Å": {"Ge46–F75": 1.77}, "bonded_neighbours_Å": {"Ge46": "F75 1.77, Ge40 2.44, Ge39 2.44, Ge37 2.44", "F75": "Ge46 1.77"}, "hirshfeld_charges_e": {"Ge46": 0.17, "F75": -0.26}, "gap_eV": {"r²SCAN+rVV10": 1.48, "HSE06-D3(BJ)": 1.81}, "band_edges_from_the_vacuum_eV": {"r²SCAN+rVV10": {"highest_filled": -4.99, "lowest_empty": -3.51}, "HSE06-D3(BJ)": {"highest_filled": -5.17, "lowest_empty": -3.36}}, "dipole_e_Å": -0.21}, {"state": "the leaving gas", "is": "a molecule of SiH₂", "stiff_vibrations_per_cm": [2038, 2041], "bonded_neighbours_Å": {"Si72": "H73 1.52, H74 1.52"}, "hirshfeld_charges_e": {"Si72": 0.22}, "homo_lumo_gap_eV": {"r²SCAN+rVV10": 2.24, "HSE06-D3(BJ)": 3.02}}]}, "structures": {"about": "Positions in Å of the reacting groups and the atoms that hold them, with the vacuum along +z. The minima and saddles are r²SCAN+rVV10's. The slab is periodic in its plane, so two bonded atoms may be printed a cell apart.", "the path's start": "Ge37 2.01 8.08 14.06; Ge39 4.00 4.62 14.05; Ge40 6.00 8.08 14.06; Ge46 4.01 6.92 14.86; Si72 4.02 7.01 17.23; H73 2.78 6.43 17.82; H74 5.20 6.34 17.81; F75 4.08 8.56 17.65", "the saddle": "Ge37 1.94 8.15 14.04; Ge39 4.00 4.63 14.30; Ge40 6.07 8.15 14.03; Ge46 4.01 7.01 14.60; Si72 3.95 5.79 17.29; H73 2.75 6.00 18.18; H74 5.06 5.90 18.30; F75 4.05 7.45 16.62", "the surface after the step": "Ge37 1.98 8.10 14.06; Ge39 4.00 4.59 14.06; Ge40 6.03 8.10 14.05; Ge46 4.00 6.93 14.75; F75 4.01 6.93 16.52"}, "notes_on_the_results": {"doubts": ["By intermediate 1, Ge30–Ge39 parted too. The equation doesn't show that, and the energies include it.", "Another proposed path, which might be lower, came to nothing in DFT. What was to leave only moved into another bond."]}, "run_times": ["relaxations with the learned potential PET-MAD and D3(BJ) (75 atoms): 46 s on 8 vCPUs (Intel Xeon).", "search for the step's paths with the learned potential PET-MAD and D3(BJ) (75 atoms): 1,679 s on 16 vCPUs (AMD EPYC).", "starts for a second search with the learned potential PET-MAD and D3(BJ) (75 atoms): 269 s on 8 vCPUs (AMD EPYC).", "searches for saddles and their ends with a learned potential, and not DFT (75 atoms): 23 s on one shared H100.", "single points on a second search's paths with the learned potential PET-MAD and D3(BJ) (75 atoms): 47 s on 4 vCPUs (AMD EPYC).", "search for the lowest product with the learned potential PET-MAD and D3(BJ) (75 atoms): 111 s on 16 vCPUs (AMD EPYC).", "first guesses at the step's saddles with the learned potential PET-MAD and D3(BJ) (75 atoms): 239 s on 16 vCPUs (AMD EPYC).", "relaxations with a learned potential, and not DFT (72 atoms): 6 s on one shared H100.", "checks of the proposed structures with the learned potential PET-MAD and D3(BJ) (75 atoms): 25 s on 8 vCPUs (AMD EPYC).", "single points of a molecule or a capped cluster in HSE06-D3(BJ), ωB97M-V, r²SCAN+rVV10, in a triple-zeta basis, in PySCF, 4 runs (3 to 17 atoms): 8 to 155 s each on 8 vCPUs (AMD EPYC).", "CCSD(T) of a molecule or a capped cluster in a triple-zeta basis, with MP2 in a quadruple-zeta one, in PySCF, 3 runs (14 to 17 atoms): 794 to 1,399 s each on 16 vCPUs (AMD EPYC, Intel Xeon).", "CCSD(T) of a molecule or a capped cluster in a triple-zeta basis, with MP2 in a quadruple-zeta one, in PySCF (3 atoms): 7 s on 8 vCPUs (AMD EPYC)."]}